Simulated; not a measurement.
{"step": "SiN(CH3)2* → N(CH3)2* + Si*", "face": "NiSi(010)", "about": "Part of a network of reactions for the thermal atomic layer deposition of NiSi on itself. The slab was cut from the crystal at rev-vdW-DF2's lattice (a = 5.156, b = 3.364, c = 5.600 Å), and is 6.7 Å thick, with its lowest 40% of atoms held and Ni and Si outermost. In rev-vdW-DF2 its surface energy is 16% above that of the lowest face that was tried, (111), at chemical potentials midway between those of the film's equilibria with its two neighbouring solids. In rev-vdW-DF2's tests of this slab with Cl, CO and an adatom, a finer k-mesh than the energies' moved an energy of adsorption by up to 0.01 eV (0.9%), a wider cell (where the site was the same) by 0.05 eV (3.9%), and more held layers by 0.03 eV (2.3%), where the percentages are of those energies' mean size. Large adsorbates in the wide cell also shift the top atoms sideways, by up to 0.5 Å, which those tests don't cover. ", "method": "Plane-wave PAW DFT in our DFT code. rev-vdW-DF2 made the structures and vibrations, from starts that learned potentials proposed, and r²SCAN+rVV10, optB88-vdW and RPBE are single points on those structures. optB88-vdW is close kin to rev-vdW-DF2, so their agreement shows little, and RPBE has no dispersion, so it binds large fragments too weakly. A star marks what is adsorbed. Each fragment is alone in its cell on a clean face, where a film that grows is crowded and rough. Energies are electronic, with no zero-point energy unless they say so. The slab is Ni40Si40, with its lowest 32 atoms held, in a cell of 1.16 nm² by 22.5 Å, with a dipole correction. Its k-mesh is 2×2 shifted for structures and 3×3 shifted for energies, which are extrapolated from a Gaussian smearing of 0.2 eV. Each energy had a search for lower electronic states. rev-vdW-DF2's also tested for a magnet, and the other methods have spin only where it found one. Wavenumbers are with the slab held still, so by the reduced mass the stretch of a bond to one of its atoms is too low, by up to about half where that atom is much the lighter. Reactants and products are each at their lowest found, and apart, from runs that aren't among those timed here. Atoms count as bonded within 1.22 times the sum of their covalent radii plus 0.1 Å, and hollows of different stacking aren't told apart.", "search": "The learned potential PET-MAD began 18 scans and 40 guesses with the bonds half made, and refined the lowest, which it also tried at 24 other places. Another learned potential climbed from 32 copies of the lowest tops. DFT tried 2 of the lowest paths, and a lower one may exist. Moves between sites and conformers are taken to be faster than the step. One calculator jumped between all these structures, which is the likely cause of any warning on its trajectory's energy.", "known_errors": ["Against 15 barriers of small molecules on Ru, Rh, Ir and NiAl, derived from measurements (three are those of functionals that match molecular beams, one of them RPBE), the mean absolute error was 0.41 eV (46% of the mean size) in rev-vdW-DF2, 0.50 (55%) in r²SCAN+rVV10, 0.35 (39%) in optB88-vdW and 0.16 (18%) in RPBE. On average rev-vdW-DF2 put the 7 from the gas 0.56 eV (77%) too low, the 5 splittings on the surface 0.29 eV (31%) too low and the 3 recombinations 0.28 eV (22%) too high. In rev-vdW-DF2, 29 differences between them of over 0.2 eV (0.87 on average) were 58% off, and 86% had the right sign. So rev-vdW-DF2 missed our pass mark (0.2 eV and 25%, with differences under 50% off and 85% right in sign). RPBE met it. Trends between faces are barely tested. No measured case had a halogen, a precursor or a large ligand, or was on Mo or a silicide.", "A random 162 steps were searched again on PET-MAD alone, about three times as hard and from another seed. In rev-vdW-DF2 its top was over 0.1 eV lower (about 14% of a typical barrier) in 24, and that much higher in 11. Only 10 of the lower ones were converged saddles that lead to the products, and those were at most 0.5 eV lower.", "As a test of the program alone, VASP made r²SCAN+rVV10 single points on the same structures for 1099 steps of smaller fragments without spin. Its barriers differed from our DFT code's by a mean 0.004 eV (0.6% of their mean size), and by at most 0.03."], "outcome": "The top is a saddle that was converged on DFT's forces, with a negative curvature along its mode. DFT relaxations from its two sides gave the structures before and after it. Those could stop at 0.05 eV/Å, so either may be a shelf and no true minimum.", "top_above_the_reactants_eV": {"rev-vdW-DF2": 0.25, "r²SCAN+rVV10": 0.28, "optB88-vdW": 0.25, "RPBE": 0.14, "range": "0.14 eV, 61% of their mean size (0.03 eV without RPBE)"}, "reaction_energy_eV": {"rev-vdW-DF2": 0.08, "r²SCAN+rVV10": 0.04, "optB88-vdW": 0.11, "RPBE": 0.09, "range": "0.07 eV, of values near zero (0.07 eV without RPBE)", "signs": "agree"}, "rates": {"about": "By transition-state theory, at kT/h over the highest in free energy of the top and the two sides, with no tunnelling, diffusion or count of equivalent paths. Where two fragments meet, a constant is per site, and is to be multiplied by both coverages. The adsorbate's atoms vibrate harmonically on a rigid slab, with imaginary modes and those under 50 cm⁻¹ raised to that, which understates the entropy of what is loosely bound.", "°C": [200, 300, 400], "forward": {"rev-vdW-DF2_zero_point_change_to_the_top_eV": -0.04, "rev-vdW-DF2_prefactor_over_the_top_at_300_°C_per_s": "1.7e+13", "log10_rate_constant_per_s": {"rev-vdW-DF2": [11.0, 11.4, 11.7], "r²SCAN+rVV10": [10.7, 11.2, 11.5], "optB88-vdW": [10.9, 11.4, 11.7], "RPBE": [12.1, 12.4, 12.5], "range": [1.4, 1.2, 1.0], "range_without_RPBE": [0.3, 0.2, 0.2]}}, "backward": {"rev-vdW-DF2_zero_point_change_to_the_top_eV": -0.01, "rev-vdW-DF2_prefactor_over_the_top_at_300_°C_per_s": "1.3e+13", "log10_rate_constant_per_s": {"rev-vdW-DF2": [11.5, 11.8, 12.0], "r²SCAN+rVV10": [10.7, 11.1, 11.5], "optB88-vdW": [11.7, 12.0, 12.2], "RPBE": [12.7, 12.8, 12.9], "range": [2.0, 1.7, 1.4], "range_without_RPBE": [1.0, 0.9, 0.7]}}}, "in_rev-vdW-DF2": {"apart": {"SiN(CH3)2*": "N to 1 Si; Si to 1 Ni and 2 Si", "N(CH3)2*": "N to 2 Si", "Si*": "Si to 2 Ni and 3 Si"}, "along_the_path": {"before": {"eV_against_the_top_on_the_structures_mesh": -0.25, "parting_N5–Si10_Å": 1.99, "bonded": "N to 1 Si; Si to 1 Ni and 2 Si"}, "top": {"eV_against_the_top_on_the_structures_mesh": 0.0, "parting_N5–Si10_Å": 2.67, "bonded": "N to 1 Si; Si to 2 Ni and 3 Si"}, "after": {"eV_against_the_top_on_the_structures_mesh": -0.09, "parting_N5–Si10_Å": 3.41, "bonded": "N to 1 Si; Si to 2 Ni and 3 Si"}}, "at_the_top": {"bonds_to_the_slab_Å": {"N5–Si(s)": [1.79], "Si10–Ni(s)": [2.24, 2.8], "Si10–Si(s)": [2.34, 2.68, 2.79]}, "own_bonds_Å": {"C1–N5": 1.46, "N5–C6": 1.47}, "bader_charge_e": -0.36, "bader_charges_e": {"C1": 0.33, "N5": -1.4, "C6": 0.32, "Si10": 0.33}, "work_function_eV": {"clean": 5.01, "with_it": 4.41}, "d_band_centre_of_the_bonded_atoms_when_clean_eV": -2.02, "largest_move_of_a_slab_atom_Å": 0.25, "wavenumbers_cm-1": "135i 88 94 126 185 218 227 286 293 307 318 511 925 1028 1065 1113 1131 1221 1375 1399 1402 1423 1427 1448 2854 2895 2917 2940 2951 3004", "structure_Å": "C1 0.00 0.00 2.42; H2 0.78 0.21 1.66; H3 0.11 -1.05 2.76; H4 0.19 0.67 3.28; N5 -1.33 0.26 1.88; C6 -2.36 0.03 2.90; H7 -2.38 -1.03 3.21; H8 -2.15 0.65 3.78; H9 -3.35 0.29 2.50; Si10 -1.67 2.79 1.08; Si(s) -1.86 0.15 0.18; Ni(s) -1.08 1.78 -1.47; Si(s) 0.45 2.79 0.08; Si(s) -1.81 5.26 0.07; Ni(s) -3.36 1.89 -0.08"}}, "run_times": ["a search for a fragment's poses with the learned potential PET-MAD (90 atoms): 594 s on 16 vCPUs (AMD EPYC).", "a search for a step's saddles with the learned potential PET-MAD (90 atoms): 1,018 s on 16 vCPUs (AMD EPYC).", "rev-vdW-DF2 search for a saddle and its ends in our DFT code, with the learned potential PET-MAD choosing the steps (90 atoms): 451 s on 16 vCPUs (AMD EPYC).", "rev-vdW-DF2 relaxation of a slab in our DFT code (80 atoms): 40 s on 16 vCPUs (Intel Xeon).", "rev-vdW-DF2 single point on a slab in our DFT code, with a search for lower electronic states, 3 runs (80 to 90 atoms): 25 to 339 s each on 16 vCPUs (AMD EPYC, Intel Xeon).", "r²SCAN+rVV10 single point on a slab in our DFT code, with a search for lower electronic states, 2 runs (80 to 90 atoms): 176 to 243 s each on 16 vCPUs (AMD EPYC, Intel Xeon).", "optB88-vdW single point on a slab in our DFT code, with a search for lower electronic states, 2 runs (80 to 90 atoms): 48 to 52 s each on 16 vCPUs (AMD EPYC, Intel Xeon).", "RPBE single point on a slab in our DFT code, with a search for lower electronic states, 2 runs (80 to 90 atoms): 28 to 31 s each on 16 vCPUs (AMD EPYC).", "searches for saddles and their ends with a learned potential, and not DFT (90 atoms): 42 s on one shared H100.", "rev-vdW-DF2 force constants of an adsorbate by finite differences in our DFT code, 2 runs (90 atoms): 451 to 816 s each on 16 vCPUs (AMD EPYC, Intel Xeon)."]}